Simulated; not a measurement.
{"formula": "ThS2", "space_group": "Pnma", "property": "orbital make-up of the electronic states", "method": {"name": "r²SCAN, with Löwdin's projections of the states", "program": "our DFT code", "known_error": "In our tests on 61 crystals, our DFT code and VASP agreed within 0.05 eV on a centre and 1 point on a share nine times in ten, but another choice of orbitals often changes a share by 10 to 60% of itself, and typically moves a centre by 0.1 eV, or by 0.3 for an early metal's d and 0.7 for a metal's p."}, "notes": ["Our DFT code projects the states on free atoms' orbitals, made orthogonal by Löwdin's method, and our own script averages over energy, so counts and shares are approximate.", "A shell's centre is the mean energy of the middle 80% of its filled states, over all its element's atoms, and its marks are the means around their 10% and 90% points. Its count includes its share of the bonds, so a formally empty shell has one too.", "Energies are from the valence-band top, and states are counted down to −12 eV, or −17 for Th 6d and S 3p. A shell may have gaps between its marks, so its centre is a mean and needn't be a level. Weight in a distant band can pull a mark far out, and the centre too.", "The shares of the highest filled and the lowest empty state are means over any states that are degenerate with them. Those within 0.3 eV can differ, since a flatter band nearby can outweigh that state.", "In reality the 5f states of Th are much changed by spin–orbit coupling and by correlation, which are left out, so their figures are only a rough guide.", "The rest of the states lies in shells that aren't named, such as most elements' outer s, or in no orbital, as between the atoms. Most metals' empty p shells aren't projected on, so their neighbours' counts and shares take in part of that weight.", "The d shell of Th is wide enough to take in part of the neighbours' states, so its weight in the filled states can be too high.", "The f shell of Th is empty in the free atom, so its count is mixed in from other states, and its weight in the filled states depends much on the projection.", "r²SCAN puts the empty f levels of Th too low, so their share of the lowest empty states can be too high.", "These states are calculated without spin–orbit coupling, which would split Th 5f and Th 6d.", "The remaining notes are on the crystal's structure and ground state.", "A real form can lie above another if it is made at high pressure or temperature. DFT can also misrank two forms, as r²SCAN puts rutile above anatase, and hcp Co above bcc.", "The gap in r²SCAN is typically 20 to 30% too narrow, by our tests."], "structure": {"cell": {"a": 7.287, "b": 4.31, "c": 8.648}, "sites": [["Th", "4c", 0.2499, 0.25, 0.1163], ["S", "4c", 0.3605, 0.25, 0.4287], ["S", "4c", 0.4729, 0.25, 0.8354]], "relaxed_in": "r²SCAN", "starting_structure": "a measured one from the Crystallography Open Database"}, "values": {"filled_shells": {"Th 6d": {"electrons_per_atom": 2.2, "centre_eV": null, "lower_mark_eV": null, "upper_mark_eV": -1.5}, "Th 5f": {"electrons_per_atom": 0.6, "centre_eV": -1.94, "lower_mark_eV": -4.7, "upper_mark_eV": -0.7}, "S 3p": {"electrons_per_atom": 4.5, "centre_eV": -2.42, "lower_mark_eV": -4.2, "upper_mark_eV": -0.8}}, "shares_within_0.3_eV_of_the_valence_band_top_percent": {"S 3p": 88, "Th 5f": 6, "Th 6d": 3, "the rest": 3}, "shares_within_0.3_eV_of_the_conduction_band_bottom_percent": {"Th 6d": 54, "Th 5f": 30, "S 3p": 4, "the rest": 12}, "shares_of_the_highest_filled_state_percent": {"S 3p": 93, "Th 5f": 2, "Th 6d": 2, "the rest": 3}, "shares_of_the_lowest_empty_state_percent": {"Th 6d": 58, "Th 5f": 22, "S 3p": 6, "the rest": 14}}, "ground_state": {"method": "r²SCAN", "program": "our DFT code", "energy_above_hull_meV_per_atom": 13, "magnetic_order": "none"}, "notes_on_the_results": {"notes": ["Part of Th 6d lies far down, among the s bands, which pull its lower mark down to −11.9 eV, and can pull its centre too, which comes out at −4.22 eV, so neither is given as a value.", "The remaining notes are on the crystal's structure and ground state.", "The crystal lies 13 meV per atom above another structure of this formula, one from Alexandria in space group Fm-3m."]}, "run_times": {"this_property": ["Our DFT code, r²SCAN single point with density of states (12 atoms, 72 k-points, 728-point k-mesh for the density of states): 20 s on 16 vCPUs (AMD EPYC)."]}}